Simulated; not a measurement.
{"formula": "CaTiO(PO4)", "space_group": "C2/c", "property": "orbital make-up of the electronic states", "method": {"name": "r²SCAN+U (U = 1.4 eV on Ti), with Löwdin's projections of the states", "program": "our DFT code", "known_error": "In our tests on eleven compounds of Cr to Ni, VASP's U, which acts on other orbitals than our DFT code's, gave the d states 1 to 9 points more of the valence edge, in one made the lowest empty state another band's, and moved the d states' centre up by up to 0.4 eV and the anion's p down by up to 0.6 in the five where those were compared, while another choice of orbitals often changes a share by 10 to 60% of itself."}, "notes": ["Our DFT code projects the states on free atoms' orbitals, made orthogonal by Löwdin's method, and our own script averages over energy, so counts and shares are approximate.", "A shell's centre is the mean energy of the middle 80% of its filled states, over all its element's atoms, and its marks are the means around their 10% and 90% points. Its count includes its share of the bonds, so a formally empty shell has one too.", "What a shell has below the lowest energy that is counted, as in the 2s bands of N, O and F, is left out, so its count can be short.", "Energies are from the valence-band top, and states are counted down to −12 eV. A shell may have gaps between its marks, so its centre is a mean and needn't be a level. Weight in a distant band can pull a mark far out, and the centre too.", "The U lowers the filled states of the shell that it acts on and raises the empty ones, so these figures depend on its size.", "The shares of the highest filled and the lowest empty state are means over any states that are degenerate with them. Those within 0.3 eV can differ, since a flatter band nearby can outweigh that state.", "The rest of the states lies in shells that aren't named, such as most elements' outer s, or in no orbital, as between the atoms. Most metals' empty p shells aren't projected on, so their neighbours' counts and shares take in part of that weight.", "The empty d shell of Ca is projected on for the shares, and not for the counts.", "The d shell of Ca is wide enough to take in part of the neighbours' states, so its weight in the filled states can be too high.", "The remaining notes are on the crystal's structure and ground state.", "r²SCAN+U can choose the wrong magnetic order, or give one to a crystal that really has none.", "A U can give moments to a compound with one d electron that really has none, as it does the metal SrVO₃, and VO₂, whose ions really pair."], "caution": "The crystal's structure or ground state is in some doubt; see the notes after the results.", "structure": {"cell": {"a": 6.624, "b": 8.836, "c": 6.95, "beta": 112.17}, "sites": [["Ca", "4e", 0, 0.3327, 0.25], ["Ti", "4a", 0, 0, 0], ["P", "4e", 0, 0.678, 0.25], ["O", "4e", 0, 0.0814, 0.25], ["O", "8f", 0.1108, 0.2215, 0.6357], ["O", "8f", 0.1644, 0.4269, 0.9115]], "relaxed_in": "r²SCAN+U (U = 1.4 eV on Ti)", "starting_structure": "a calculated one from the Alexandria database"}, "values": {"filled_shells": {"Ti 3d": {"electrons_per_atom": 2.1, "centre_eV": -2.89, "lower_mark_eV": -6.8, "upper_mark_eV": 0.0}, "P 3p": {"electrons_per_atom": 1.0, "centre_eV": -7.87, "lower_mark_eV": -8.3, "upper_mark_eV": -6.0}, "O 2p": {"electrons_per_atom": 5.1, "centre_eV": -5.18, "lower_mark_eV": -8.4, "upper_mark_eV": -3.2}}, "shares_within_0.3_eV_of_the_valence_band_top_percent": {"Ti 3d": 87, "O 2p": 10, "P 3p": 1, "the rest": 1}, "shares_within_0.3_eV_of_the_conduction_band_bottom_percent": {"Ti 3d": 93, "O 2p": 3, "Ca 3d": 2, "P 3p": 1, "the rest": 1}, "shares_of_the_highest_filled_state_percent": {"Ti 3d": 85, "O 2p": 13, "P 3p": 1, "the rest": 1}, "shares_of_the_lowest_empty_state_percent": {"Ti 3d": 95, "Ca 3d": 2, "O 2p": 1, "the rest": 1}}, "ground_state": {"method": "r²SCAN+U", "program": "our DFT code", "energy_above_hull_meV_per_atom": 2, "magnetic_order": "antiferromagnetic", "kind_of_order_is_decided_in_this_method": false}, "notes_on_the_results": {"notes": ["The remaining notes are on the crystal's structure and ground state.", "The magnetic order is undecided, since the lowest states are too close to rank with confidence.", "The gap depends on the order: in r²SCAN+U and on the same k-points, another state, with a net moment of 1.0 μB per formula unit, has a gap that is 0.15 eV narrower.", "The electrons with a U may settle in several states, and this is the lowest that a search found in this cell."]}, "run_times": {"this_property": ["Our DFT code, r²SCAN+U single point with density of states, 2 runs (32 atoms, 48 k-points, 567-point k-mesh for the density of states, spin-polarised): 87 to 95 s each on 16 vCPUs (AMD EPYC).", "Of these, the runs added for the analysis of the shells (methods run: r²SCAN+U) used 23 vCPU-minutes.", "Of these, the runs added for the analysis of the band edges (methods run: r²SCAN+U) used 25 vCPU-minutes.", "A calculation may also rest on runs that weren't added for it."]}}